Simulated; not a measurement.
{"what": "The least recoil energy that knocks Cl off a surface, as in sputtering and in the ion step of plasma atomic layer etching", "surface": "hydroxylated monoclinic HfO₂(001), with 7.6 bridging OH per nm², then modified (added HCl: 1 in the cell, or 0.9 per nm²)", "kick": "It's given to the Cl atom, along the outward normal.", "series": "Other records change the material, its ending, the modifier, its coverage, the kicked atoms or the angle.", "method": "Born–Oppenheimer molecular dynamics in plane-wave PAW DFT, with r²SCAN in VASP, a cutoff of 400 eV and no dipole correction. It has Γ alone, Gaussian smearing of 0.08 eV, whose free energy it follows, and the PAW files Cl, H, Hf_pv and O.", "search": "The kicked atoms are given one common velocity, and the rest start still, at 0 K. Velocity Verlet moves them on VASP's forces, with no thermostat and a time step that keeps each move under about 0.1 Å. As bonds stretch, the electrons are solved again from spin-polarised starts, and a lower state is taken. A trial near the threshold then goes back to about where that state became the lower. The energy that it still gains is added to the outward motion of the kicked atoms and their ligands. A trial ends once the leading atom has turned back, or has come clear, with whatever it carries, by 2.5 Å more than the covalent radii's sum and at least 4 Å, or by 0.8 Å less once it's over the whole slab and pulled by under 0.2 eV/Å. One that does neither in 1.6 ps or 700 steps, or that nears the slab's next image, counts as not leaving. One that is clear counts as leaving if it has energy to spare. That is its kinetic energy along the normal, less the binding that remains and the numerical drift of the total energy, of which a hot molecule, or one with atoms that weren't kicked, is charged only its rise's share. The binding comes from the slab and the fragment calculated apart, each neutral and as it stands. Kicks are tried until one that takes it off and one that doesn't lie within 6%. That assumes that a stronger kick never does less, which can fail where the atom runs into others or can take them with it. Where that seemed likely, a weaker kick was tried too.", "limits": "This is one site and one direction, and counts only the first flight. What leaves is taken to be neutral, and the electrons stay in their lowest state that was found. Their total spin is free to change, which a real flight may be too quick for, and would then cost more. There are no vibrations, which would spread the threshold, and no spin–orbit coupling, which would lower it for a heavy open-shell atom. It isn't the ion energy at which sputtering begins, since an ion passes on only part of its energy, and that has to be turned outwards.", "check_against_measurements": "Three thresholds in r²SCAN were checked against electron-beam damage. A threshold's largest part is the energy to free an atom, which was checked by 24 elements' cohesive energies, without zero-point or spin–orbit terms. In r²SCAN those are a mean of 0.36 eV (6%) off, and the differences between elements 0.51 eV (25%), of which 94% have the right sign. The three thresholds meet the marks that were set beforehand, and those differences miss theirs, of 20%. Neither check has a surface of this sort, so it's unchecked.", "slab": "Hf₃₂ClH₁₇O₇₂, over 106 Å². The slab was cut from the bulk crystal, with 4 trilayers, of which the lowest is held. Water was split on it, at places that were sought with the learned potential PET-MAD and ranked in r²SCAN+rVV10. Its back has the same ending, which is held too. The modified layer is the lowest, in r²SCAN+rVV10 in our DFT code, of those that learned potentials proposed after 4,579 trial structures. A plasma leaves a layer that is less ordered, and often thicker. Its lattice is r²SCAN+rVV10's, from our DFT code. Its free atoms were relaxed in r²SCAN in VASP, to a largest force of 0.04 eV/Å.", "threshold_in_r²SCAN": {"eV": 6.21, "between_eV": [6.033, 6.365], "found": "where the spare energy vanishes, by interpolation", "the_Cl_leaves_just_above_it_as": "Cl", "ratio_to_the_frozen_removal_energy": 1.1}, "doubts": ["Some of these results are doubtful; see the notes after them."], "the_kicked_atoms": {"about": "In r²SCAN, before the kick. Bonds are judged by distance, up to 1.25 times the covalent radii's sum, but none is counted between a compound's cations, and only one for an H on a non-metal. Bader's charges scatter by about 0.1 e between like atoms.", "kicked_mass_Da": 35.5, "depth_of_the_Cl_under_the_highest_atom_Å": 0.0, "bonds_to_the_rest_Å": {"Cl–Hf": [2.62]}, "Bader_charges_e": {"the_kicked_Cl": -0.74, "mean_of_the_atoms_that_hold_it": {"Hf": 2.63}}, "the_slab's_gap_on_these_k_points_eV": 4.77}, "frozen_removal_energy": {"about": "The energy to take the kicked atoms far away with every atom frozen, theirs and the slab's, as single points on the r²SCAN structure. The slab and the free atoms are each neutral, and each the lowest that a few starting spins led to. The other methods start from r²SCAN's electronic states, and only rVV10 has long-range dispersion. Nothing relaxes, so it's more than a desorption energy.", "eV": {"r²SCAN": 5.66, "r²SCAN+rVV10": 5.78, "PBEsol": 5.75, "RPBE": 5.17, "HSE06": 5.57}, "the_methods": "agree that it costs energy", "spread_eV": 0.6, "spread_%_of_r²SCAN's": 10.7, "moments_in_r²SCAN_μB": {"free Cl": 1, "the slab that is left": 1.0}}, "trials_in_r²SCAN": [{"kick_eV": 6.033, "outcome": "Cl comes clear, but would fall back", "after_fs": 58, "steps_calculated": 39, "highest_rise_Å": 2.79, "kinetic_energy_along_the_normal_eV": 2.87, "binding_that_remains_eV": 2.98, "spare_eV": -0.17, "drift_of_the_total_energy_%_of_the_kick": 1.1}, {"kick_eV": 6.365, "outcome": "Cl leaves", "after_fs": 57, "steps_calculated": 38, "highest_rise_Å": 2.82, "kinetic_energy_along_the_normal_eV": 3.18, "binding_that_remains_eV": 2.96, "spare_eV": 0.15, "drift_of_the_total_energy_%_of_the_kick": 1.1}, {"kick_eV": 6.72, "outcome": "Cl leaves", "after_fs": 55, "steps_calculated": 37, "highest_rise_Å": 2.84, "kinetic_energy_along_the_normal_eV": 3.51, "binding_that_remains_eV": 2.94, "spare_eV": 0.5, "drift_of_the_total_energy_%_of_the_kick": 1.1}, {"kick_eV": 8.223, "outcome": "Cl leaves", "after_fs": 48, "steps_calculated": 33, "highest_rise_Å": 2.84, "kinetic_energy_along_the_normal_eV": 5.0, "binding_that_remains_eV": 2.96, "spare_eV": 1.96, "drift_of_the_total_energy_%_of_the_kick": 1.1}], "the_slowest_flight_that_left": {"about": "In r²SCAN, after the kick of 6.365 eV. The rise, the kinetic energy and the pull are along the normal, for the centre of mass of the kicked atoms with any ligands that hung on them, less any that have broken away. Their moment is that within the PAW spheres, which hold only part of it.", "columns": ["fs", "rise_Å", "kinetic_energy_eV", "the_cell's_potential_energy_eV", "pull_back_eV_per_Å", "moment_μB"], "rows": [[8.8, 0.51, 5.89, 0.47, 1.44, 0.0], [17.8, 1.0, 5.13, 1.18, 1.52, 0.0], [28.3, 1.54, 4.39, 1.88, 1.23, 0.0], [38.8, 2.03, 3.84, 2.43, 0.98, 0.0], [50.8, 2.56, 3.37, 2.92, 0.78, 0.0]], "hardest_pull_eV_per_Å": 1.57, "at_a_rise_of_Å": 0.76, "as_Cl_comes_clear": {"angle_from_the_normal_deg": 3, "kinetic_energy_of_its_sideways_motion_eV": 0.01, "kinetic_energy_of_the_slab_eV": 0.13, "largest_move_of_an_atom_of_the_slab_Å": 0.68}}, "least_energy_of_a_particle_that_could_give_the_kick": {"about": "By the kinematics of one elastic head-on collision, from the r²SCAN threshold. They hold only for one direct hit from behind the atom, as by an electron that has crossed a thin foil, and aren't thresholds for a plasma's ions.", "an_ion_eV": {"He": 17.0, "Ne": 6.71, "Ar": 6.23, "Kr": 7.43, "Xe": 9.27}, "an_electron_keV": 92.0}, "tests_of_the_method": {"The frozen removal energy in r²SCAN on a shifted 2×2 mesh": {"eV": 5.69, "difference_eV": 0.03, "difference_%": 0.6}, "The frozen removal energy in r²SCAN with harder or semicore PAW files at 600 eV": {"eV": 5.71, "difference_eV": 0.05, "difference_%": 0.9}}, "structure": {"about": "In Å, with atoms counted from 0.", "cell": [[10.179, 0.0, 0.0], [0.0, 10.368, 0.0], [0.0, 0.0, 26.2]], "symbols": ["H", "H", "H", "H", "O", "O", "O", "O", "H", "H", "H", "H", "O", "O", "O", "O", "O", "O", "O", "O", "Hf", "Hf", "Hf", "Hf", "Hf", "Hf", "Hf", "Hf", "O", "O", "O", "O", "O", "O", "O", "O", "O", "O", "O", "O", "Hf", "Hf", "Hf", "Hf", "O", "O", "O", "O", "O", "O", "O", "O", "Hf", "Hf", "Hf", "Hf", "O", "O", "O", "O", "O", "O", "O", "O", "Hf", "Hf", "Hf", "Hf", "O", "O", "O", "O", "O", "O", "H", "O", "O", "O", "O", "Hf", "Hf", "Hf", "Hf", "O", "O", "O", "O", "O", "O", "O", "O", "Hf", "Hf", "Hf", "Hf", "O", "O", "O", "O", "O", "O", "O", "O", "Hf", "Hf", "Hf", "Hf", "O", "O", "O", "O", "O", "O", "H", "H", "H", "H", "H", "H", "H", "Cl", "H"], "positions": [[8.379, 7.145, 2.0], [3.289, 7.146, 2.0], [3.292, 1.962, 2.0], [8.381, 1.962, 2.001], [8.919, 6.507, 2.472], [3.829, 6.508, 2.472], [8.92, 1.324, 2.473], [3.831, 1.323, 2.473], [0.564, 5.377, 2.64], [0.565, 0.193, 2.641], [5.654, 0.192, 2.641], [5.653, 5.374, 2.643], [9.429, 9.07, 2.774], [4.34, 9.07, 2.774], [9.429, 3.885, 2.775], [4.339, 3.886, 2.775], [1.187, 5.975, 3.099], [6.277, 0.791, 3.099], [1.188, 0.791, 3.1], [6.276, 5.973, 3.1], [2.993, 4.966, 3.691], [8.083, 4.966, 3.691], [2.994, 10.15, 3.691], [8.083, 10.15, 3.691], [10.158, 7.59, 3.924], [5.069, 7.59, 3.924], [10.158, 2.406, 3.924], [5.069, 2.406, 3.925], [1.733, 8.621, 4.218], [6.823, 8.621, 4.218], [6.823, 3.437, 4.218], [1.733, 3.438, 4.218], [3.592, 6.409, 5.028], [8.681, 6.409, 5.028], [3.591, 1.225, 5.029], [8.681, 1.225, 5.029], [4.032, 9.074, 5.306], [9.118, 3.89, 5.305], [0.814, 6.831, 5.828], [5.905, 1.645, 5.831], [7.543, 7.961, 6.198], [7.551, 2.775, 6.194], [4.704, 5.395, 6.647], [4.715, 0.211, 6.654], [6.391, 4.264, 6.931], [1.303, 9.448, 6.925], [8.215, 6.517, 7.594], [8.221, 1.327, 7.599], [3.626, 9.019, 7.864], [8.708, 3.839, 7.861], [0.354, 6.088, 8.517], [5.458, 0.893, 8.527], [2.058, 10.136, 8.801], [2.053, 4.959, 8.789], [9.345, 7.572, 9.278], [9.368, 2.375, 9.256], [0.881, 8.65, 9.577], [5.93, 3.51, 9.584], [2.734, 6.445, 10.164], [2.714, 1.227, 10.176], [8.286, 9.16, 10.485], [8.255, 3.951, 10.395], [10.117, 6.892, 11.224], [10.109, 1.741, 11.182], [6.699, 8.069, 11.529], [6.648, 2.884, 11.496], [8.876, 0.277, 11.871], [3.89, 5.291, 11.739], [5.555, 4.37, 12.231], [0.493, 9.502, 12.092], [7.403, 6.415, 12.775], [2.483, 1.361, 12.787], [8.03, 8.998, 12.927], [2.918, 3.907, 13.002], [0.828, -0.588, 12.961], [-1.064, 9.072, 5.313], [4.029, 3.889, 5.306], [-4.279, 6.832, 5.831], [0.812, 1.647, 5.83], [2.462, 7.957, 6.19], [2.461, 2.771, 6.192], [-0.39, 5.404, 6.649], [-0.384, 0.215, 6.648], [1.296, 4.266, 6.929], [-3.782, 9.446, 6.95], [3.136, 6.511, 7.588], [3.135, 1.322, 7.591], [-1.469, 9.028, 7.891], [3.608, 3.833, 7.864], [-4.723, 6.08, 8.516], [0.368, 0.896, 8.506], [-3.007, 10.154, 8.836], [-3.023, 4.96, 8.804], [4.302, 7.571, 9.248], [4.255, 2.361, 9.26], [-4.197, 8.679, 9.602], [0.866, 3.507, 9.587], [-2.362, 6.452, 10.184], [-2.354, 1.28, 10.198], [3.194, 9.093, 10.396], [3.166, 3.929, 10.415], [5.005, 6.93, 11.234], [4.966, 1.737, 11.207], [1.671, 7.925, 11.409], [1.567, 2.921, 11.524], [3.817, 0.126, 11.742], [-1.254, 5.305, 11.759], [0.455, 4.387, 12.195], [-4.69, 9.535, 12.223], [2.415, 6.44, 12.774], [-2.997, 1.23, 12.703], [2.814, 9.019, 12.946], [-2.131, 3.751, 12.915], [1.782, 5.753, 13.063], [1.929, 1.117, 13.55], [6.726, 5.713, 12.917], [7.927, 8.961, 13.884], [-3.673, 0.499, 12.695], [3.478, 3.244, 13.422], [3.326, 8.42, 13.502], [9.838, 1.04, 14.185], [-1.617, 3.16, 13.488]], "held_atoms": [0, 1, 2, 3, 4, 5, 6, 7, 8, 9, 10, 11, 12, 13, 14, 15, 16, 17, 18, 19, 20, 21, 22, 23, 24, 25, 26, 27, 28, 29, 30, 31, 32, 33, 34, 35], "kicked_atoms": [120], "direction_of_the_kick": [0, 0, 1], "moves_of_over_0.2_Å_by_the_end_of_the_trial_at_6.365_eV": {"O 69": [-0.02, 0.04, 0.22], "H 74": [0.2, 0.08, 0.08], "H 114": [0.23, 0.14, 0.19], "H 117": [0.1, 0.05, 0.19], "Cl 120": [0.03, -0.07, 2.82], "H 121": [-0.49, 0.34, 0.32]}}, "notes_on_the_results": {"doubts": ["At 6.365 eV, Cl came clear with no moment, though it has an odd number of electrons when neutral. So it's probably an ion there, and the binding that remains, 2.96 eV (46% of the kick), includes the cost of making it neutral. As an ion, it may leave after a weaker kick."]}, "run_times": ["r²SCAN relaxation in VASP (122 atoms): 640 s on 32 vCPUs (AMD EPYC).", "single point in VASP (r²SCAN), 10 runs (121 to 122 atoms): 95 to 892 s each on 32 vCPUs (AMD EPYC, Intel Xeon).", "single points of a free atom or molecule in VASP, in several spin states (r²SCAN), 2 runs (1 atoms): 31 to 45 s each on 16 vCPUs (AMD EPYC).", "a leg of a r²SCAN trajectory in VASP, 4 runs (122 atoms): 2,343 to 2,905 s each on 32 vCPUs (AMD EPYC, Intel Xeon).", "single points in VASP (r²SCAN, r²SCAN+rVV10, PBEsol, RPBE), 2 runs (121 to 122 atoms): 134 to 760 s each on 32 vCPUs (Intel Xeon).", "single points of a free atom or molecule in VASP, in several spin states (r²SCAN, r²SCAN+rVV10, PBEsol, RPBE) (1 atoms): 41 s on 16 vCPUs (AMD EPYC).", "r²SCAN single point in VASP, with Bader's charges by critic2 (122 atoms): 140 s on 32 vCPUs (AMD EPYC).", "single points in VASP (r²SCAN, HSE06), 2 runs (121 to 122 atoms): 1,146 to 1,880 s each on 32 vCPUs (Intel Xeon).", "single points of a free atom or molecule in VASP, in several spin states (r²SCAN, HSE06) (1 atoms): 42 s on 16 vCPUs (Intel Xeon)."]}